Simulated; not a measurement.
{"formula": "BaRh2Ge2", "space_group": "I4/mmm", "property": "shifts of the vibrations at Γ with pressure", "method": {"name": "harmonic modes at Γ, from force constants by perturbation theory in r²SCAN, in cells with 2% less and more volume, with the shape and atoms relaxed", "program": "The DFT code, with our own scripts for the modes and their slopes", "known_error": "In our only test on a metal, Sb, the slope was nearly twice the measured one, while in 14 insulators without moments, half of 62 measured slopes, all under 10 cm⁻¹ per GPa, were met within 0.4."}, "notes": ["A Grüneisen parameter is −d ln ν/d ln V, and a slope is that times the frequency over the bulk modulus, both at zero pressure and 0 K.", "In our tests, two codes' Grüneisen parameters differed by up to 0.15 for lines above 170 cm⁻¹, and mostly by up to 0.4 for those from 90 to 150, and none under 90 was compared. For a line near 90 cm⁻¹ that pressure softens fast, they were −5.9 and −4.4.", "In our tests on 20 non-magnetic metals in r²SCAN, 1.5 times the k-points along each axis changed the highest line's Grüneisen parameter by 3% or less in 18, and by 10 and 14% in the other two.", "The k-points can move a metal's low modes far: in our tests a denser mesh raised one by half in one metal, and made a large imaginary one real in another."], "caution": "Some of these results are doubtful; see the notes after them.", "structure": {"cell": {"a": 4.186, "c": 12.213}, "sites": [["Ba", "2a", 0, 0, 0], ["Rh", "4d", 0, 0.5, 0.25], ["Ge", "4e", 0, 0, 0.3513]], "relaxed_in": "r²SCAN", "starting_structure": "a calculated one from the Materials Project"}, "values": {"highest_mode_slope_cm-1_per_GPa": 3.0, "highest_mode_gruneisen_parameter": 0.73, "least_gruneisen_parameter_of_modes_from_50_cm-1": 0.4, "modes": [{"frequency_cm-1": 89, "symmetry": "Eu", "allowed_in": "infrared", "gruneisen_parameter": 3.0, "slope_cm-1_per_GPa": 4.3, "kinetic_energy_and_motion": "Ba 72%, Rh 20%"}, {"frequency_cm-1": 104, "symmetry": "A2u", "allowed_in": "infrared", "gruneisen_parameter": 3.0, "slope_cm-1_per_GPa": 4.9, "kinetic_energy_and_motion": "Ba 72%, Rh 16%"}, {"frequency_cm-1": 138, "symmetry": "Eg", "allowed_in": "Raman", "gruneisen_parameter": 0.8, "slope_cm-1_per_GPa": 1.8, "kinetic_energy_and_motion": "Ge 61%, Rh 39%"}, {"frequency_cm-1": 154, "symmetry": "B1g", "allowed_in": "Raman", "gruneisen_parameter": 0.6, "slope_cm-1_per_GPa": 1.4, "kinetic_energy_and_motion": "Rh 100%"}, {"frequency_cm-1": 217, "symmetry": "A1g", "allowed_in": "Raman", "gruneisen_parameter": 0.4, "slope_cm-1_per_GPa": 1.4, "kinetic_energy_and_motion": "Ge 100%"}, {"frequency_cm-1": 220, "symmetry": "A2u", "allowed_in": "infrared", "gruneisen_parameter": 0.6, "slope_cm-1_per_GPa": 2.1, "kinetic_energy_and_motion": "Ge 58%, Rh 42%; stretches Rh–Ge"}, {"frequency_cm-1": 235, "symmetry": "Eu", "allowed_in": "infrared", "gruneisen_parameter": 0.69, "slope_cm-1_per_GPa": 2.6, "kinetic_energy_and_motion": "Ge 62%, Rh 38%; stretches Rh–Ge"}, {"frequency_cm-1": 263, "symmetry": "Eg", "allowed_in": "Raman", "gruneisen_parameter": 0.73, "slope_cm-1_per_GPa": 3.0, "kinetic_energy_and_motion": "Rh 61%, Ge 39%; stretches Rh–Ge"}], "bulk_modulus_GPa": 63, "percent_change_of_axes_for_1_percent_of_volume": {"a": 0.12, "c": 0.77}}, "ground_state": {"method": "r²SCAN", "program": "dft", "energy_above_hull_meV_per_atom": 0, "magnetic_order": "none"}, "notes_on_the_results": {"notes": ["If it's really a metal, free electrons largely hide the infrared lines.", "A separate calculation of its harmonic spectrum, by frozen waves, found no imaginary mode at its own wavevectors.", "The remaining notes are on the crystal's structure and ground state.", "Learned potentials relaxed some other structures of this formula and put them higher, and DFT didn't calculate them, so one may still be lower."]}, "run_times": {"this_property": ["r²SCAN relaxation in a fixed cell, 5 runs (5 atoms, 800 k-points): from 13 s (2 steps) to 22 s (3 steps) on 4 vCPUs (AMD EPYC), summing to 85 s.", "r²SCAN DFPT Γ-point phonons with their ground state, 3 runs (5 atoms, 800 k-points): 1.9 to 2.3 min each on 16 vCPUs (AMD EPYC), summing to 6.4 min.", "Together these used 1.8 vCPU-hours."]}}